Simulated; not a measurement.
{"formula": "Ga2TiO5", "space_group": "C2/c", "property": "refractive index and optical absorption", "method": {"name": "r²SCAN by independent particles, moved to HSE06's gap, without excitons, local fields, phonons or spin–orbit coupling", "program": "dft", "known_error": "In our tests on 54 crystals with direct gaps over 1.2 eV, it missed the refractive index measured below the gap by 3% on average, while Abbe numbers were about a quarter too high, and absorption near the edge was often only half the measured."}, "notes": ["The onsets share the error of HSE06's gap. In our tests on 35 oxides of early transition metals to which it gave over 4 eV, HSE06's gap was always wider than the measured one, mostly an edge of absorption, by 1.0 eV on average.", "Coordinates of k are in the reciprocal axes of the conventional cell.", "The remaining notes are on the crystal's structure and ground state.", "The gap in r²SCAN is typically 20 to 30% too narrow, by our tests."], "caution": "The crystal's structure or ground state is in some doubt; see the notes after the results.", "values": {"refractive_index_at_long_wavelengths": 2.11, "electronic_permittivity": 4.46, "refractive_index_at_589_nm": 2.17, "refractive_index_at_589_nm_by_polarisation": {"at 16° from c": 2.1, "at 37° from a": 2.18, "along b": 2.23}, "birefringence_at_long_wavelengths": 0.118, "birefringence_at_589_nm": 0.131, "abbe_number": 25, "onset_of_direct_absorption_at_1_per_μm_eV": 4.29, "onset_above_band_gap_eV": 0.23, "onset_of_direct_absorption_at_10_per_μm_eV": 4.68, "direct_absorption_at_589_nm_per_μm": 0, "efficiency_of_an_ideal_solar_cell_0.5_μm_thick_by_direct_absorption_percent": 0.0}, "structure": {"cell": {"a": 9.965, "b": 4.98, "c": 6.964, "beta": 110.38}, "sites": [["Ga", "8f", 0.1367, 0.4977, 0.2265], ["Ti", "4a", 0, 0, 0], ["O", "4e", 0, 0.8021, 0.25], ["O", "8f", 0.0855, 0.3348, 0.4497], ["O", "8f", 0.185, 0.1546, 0.1494]], "relaxed_in": "r²SCAN", "starting_structure": "a calculated one from the Alexandria database"}, "ground_state": {"method": "r²SCAN", "program": "dft", "energy_above_hull_meV_per_atom": 64, "magnetic_order": "none"}, "notes_on_the_results": {"notes": ["Every transition is moved up by 1.27 eV, which makes the least direct gap 4.27 eV, as in HSE06. The band gap in HSE06 is 4.06 eV, and without phonons nothing is absorbed between the two.", "The transition across r²SCAN's least direct gap, at a point near k = (0, 0.42, 0), is weak: its Kane energy 2|p|²/m is 0.08 eV, as a mean over polarisations. The first transition at that point whose mean Kane energy is 1 eV or more lies 1.49 eV higher.", "Some polarisation reaches 1 per μm at 4.27 eV, and at 4.67 eV all of them do, a spread of 0.41 eV. The first polarisation lies at 4° from c and the last at 35° from a, 72° apart.", "Up to 11 eV, the mean ε₂, smoothed, has peaks of 6.2 at 5.6 eV and 6.1 at 8.5 eV.", "The remaining notes are on the crystal's structure and ground state.", "Another structure of this formula, one from the Materials Project in space group P2_1, lies 24 meV per atom below the crystal."]}, "run_times": {"this_property": ["HSE06 single point with band energies (16 atoms, 75 k-points, bands at 12 k-points): 35 s on 16 vCPUs (AMD EPYC).", "r²SCAN single point with independent-particle optics, 2 runs (16 atoms, 108 k-points): 22 s (1 k-point for the optics, 34 empty bands) and 5.7 min (50 empty bands) on 4 vCPUs (AMD EPYC).", "Together these used 33 vCPU-minutes."]}}